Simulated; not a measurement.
{"formula": "RaMn2O(PO4)2", "space_group": "C2", "property": "magnetic ground state among collinear orders", "method": {"name": "r²SCAN+U (U = 1.7 eV on Mn)", "program": "dft", "known_error": "On oxides and halides with a U in our tests, it told rightly whether a magnet has a net moment or is an antiferromagnet in 158 of 184, missed measured ordered moments by 0.3 μB on average, and gave an order to 10 of 11 that really have none."}, "notes": ["The moments are spins alone, and a site's is that within a sphere whose radius is about 0.4 of its atom's shortest bond.", "A label such as O1 counts that element's sites, in the structure's order.", "The values with spin–orbit coupling rest on a further run, with no atom moved and the spins started along c. All the others leave it out.", "Nearly all the compounds of Ra from which the hull is built are copies of like elements' compounds, so a missing competing phase is likelier than usual.", "In our tests on oxides, the gap in r²SCAN with a U missed measured ones by 0.5 eV on average, and was about as often too wide as too narrow."], "caution": "Some of these results are doubtful; see the notes after them.", "structure": {"cell": {"a": 9.133, "b": 5.115, "c": 8.222, "beta": 96.49}, "sites": [["Ra", "2a", 0, 0, 0], ["Mn", "4c", 0.1357, 0.5294, 0.6332], ["P", "4c", 0.179, 0.4933, 0.264], ["O", "2b", 0, 0.715, 0.5], ["O", "4c", 0.0122, 0.4755, 0.2028], ["O", "4c", 0.2071, 0.3857, 0.4406], ["O", "4c", 0.2302, 0.7756, 0.2409], ["O", "4c", 0.2351, 0.8033, 0.8339]], "relaxed_in": "r²SCAN+U (U = 1.7 eV on Mn)", "starting_structure": "a guess, made by putting other elements into another crystal's structure, with its cell estimated from like compounds, by learned potentials and a fit to DFT's volumes"}, "values": {"magnetic_order": "ferromagnetic", "kind_of_order_is_decided_in_this_method": false, "net_moment_μB_per_formula_unit": 8.0, "magnetisation_T": 0.49, "site_moments_μB": {"Mn": 3.29, "O1": -0.11}, "with_spin_orbit": {"sizes_of_spin_moments_μB": {"Mn": 3.29}, "net_spin_moment_μB_per_formula_unit": 8.0}, "without_it_on_the_same_k_points": {"sizes_of_spin_moments_μB": {"Mn": 3.29}, "net_spin_moment_μB_per_formula_unit": 8.0}, "list_of_orders": [{"order": "parallel spins", "energy_meV_per_magnetic_atom": 0}, {"order": "spins opposed in none of the Mn–Mn pairs at 3.12 Å, none at 4.09 Å, all at 6.67 Å and none at 7.24 Å", "energy_meV_per_magnetic_atom": 0.0}, {"order": "spins opposed in none of the Mn–Mn pairs at 3.12 Å, half at 4.09 Å, half at 6.67 Å and all at 7.24 Å", "energy_meV_per_magnetic_atom": 2.8}, {"order": "spins opposed in none of the Mn–Mn pairs at 3.12 Å, half at 4.09 Å, half at 6.67 Å and none at 7.24 Å", "energy_meV_per_magnetic_atom": 2.8}, {"order": "spins opposed in all of the Mn–Mn pairs at 3.12 Å, none at 4.09 Å, none at 6.67 Å and all at 7.24 Å", "energy_meV_per_magnetic_atom": 30}]}, "ground_state": {"method": "r²SCAN+U", "program": "dft", "energy_above_hull_meV_per_atom": 26}, "notes_on_the_results": {"notes": ["By their coarse meshes of k-points, the list's energies can be several meV off.", "The magnetic order is undecided, since the lowest states are too close to rank with confidence. One of them has opposed spins and no net moment, and the values are for another.", "This is the lowest state found from 11 collinear starts. The list's distances and energies, per Mn, are from rougher runs with fewer k-points, on the structure relaxed from parallel spins. With the full k-points, and relaxed only where that promised a gain, the best other state lies within 0.1 meV per Mn of it. In the rougher runs, an opposed order at +2.8 meV per Mn has a gap in r²SCAN+U that is 0.07 eV wider than parallel spins'. The list leaves out further states, from +5.0 up.", "The electrons with a U may settle in several states, and this is the lowest that a search found in this cell."]}}